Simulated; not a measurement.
{"formula": "HfCuGa", "space_group": "P6_3/mmc", "property": "surface energy and work function", "of": {"face": "(0 0 0 1)", "termination": "half a plane of Hf, with CuGa at 1.57 Å beneath it as cut"}, "method": {"name": "r²SCAN on a slab", "program": "dft", "known_error": "In our r²SCAN tests, work functions were 0.2 eV too low on average and up to 0.7 (37 faces of 16 crystals), and five elements' mean surface energies within 21% of measurement; compounds' are untested."}, "notes": ["The surface stress is rough: in our test on one face of a metal, it went from 0.8 to 1.9 N/m with the mesh and the thickness.", "The cut leaves half of one plane on each side, and a face that ends in a whole plane can have very different values.", "The cut breaks 19.7 Hf–Cu (2.89 Å), 19.7 Hf–Ga (2.89 Å), 13.1 Cu–Ga (3.15 Å) and 6.6 Hf–Hf (3.15 Å) bonds per nm², for the two new faces together.", "The slab is bare and stoichiometric. A learned potential (PET-OMat) chose its cut and starting positions, from which r²SCAN relaxed it, with its middle held. A reconstruction may have been missed, and no other thickness was tried.", "The values leave out spin–orbit coupling.", "The remaining notes are on the crystal's structure and ground state.", "A real form can lie above another if it is made at high pressure or temperature. DFT can also misrank two forms, as r²SCAN puts rutile above anatase, and hcp Co above bcc."], "caution": "Some of these results are doubtful; see the notes after them.", "values": {"surface_energy_J_per_m2": 1.99, "work_function_eV": 3.07, "tensile_surface_stress_averaged_over_directions_N_per_m": -0.2, "outer_atoms_move_out_from_slab_middle_A": {"Hf": -0.32}}, "structure": {"cell": {"a": 4.194, "c": 6.29}, "sites": [["Hf", "2a", 0, 0, 0], ["Cu", "2c", "1/3", "2/3", 0.25], ["Ga", "2d", "1/3", "2/3", 0.75]], "relaxed_in": "r²SCAN", "starting_structure": "a calculated one from the Materials Project", "slab": {"atoms": 24, "thickness_A": 12.6, "surface_cell": {"a": 4.19, "b": 7.26, "gamma": 90.0}}}, "ground_state": {"method": "r²SCAN", "program": "dft", "energy_above_hull_meV_per_atom": 44, "magnetic_order": "none"}, "notes_on_the_results": {"notes": ["Relaxed in a learned potential, the crystal itself gains a little by distorting, which may have lowered this surface energy by up to 0.09 J/m².", "Another cut of this face gives 1.93 J/m², as the mean of its two sides.", "The remaining notes are on the crystal's structure and ground state.", "The crystal lies 44 meV per atom above another structure of this formula, one from Alexandria in space group P6_3mc."]}, "run_times": {"this_property": ["The learned potential PET-OMat, first guess at the structure, which DFT may not use (6 atoms): 6 s on 4 vCPUs (Intel Xeon).", "The learned potential PET-OMat, screening and relaxations of candidate slabs, 3 runs (at most 112 atoms): from 27 s (1 face) to 4.5 min (13 faces) on 16 vCPUs (AMD EPYC), summing to 6.0 min.", "r²SCAN relaxation in a fixed cell, 2 runs (cell with vacuum): 39 s (12 atoms, 81 k-points, 5 steps) and 1.9 min (30 atoms, 36 k-points, 6 steps) on 4 vCPUs (Intel Xeon 6975P-C).", "r²SCAN single point (30 atoms, 78 k-points, cell with vacuum): 63 s on 16 vCPUs (Intel Xeon).", "r²SCAN single point, 3 runs: from 9 s (6 atoms, 1,859 k-points) to 46 s (6 atoms, 2,184 k-points) on 4 vCPUs, summing to 85 s.", "r²SCAN relaxation in a fixed cell, 2 runs (24 atoms, cell with vacuum): 37 s (54 k-points, 4 steps) and 43 s (45 k-points, 5 steps) on 16 vCPUs (AMD EPYC).", "r²SCAN single point, 3 runs: from 34 s (12 atoms, 1,144 k-points) to 39 s (24 atoms, 117 k-points, cell with vacuum) on 16 vCPUs (AMD EPYC), summing to 1.8 min.", "r²SCAN single point (6 atoms, 2,106 k-points): 44 s on 4 vCPUs (AMD EPYC).", "Together these used 3.0 vCPU-hours.", "These runs were for 4 cuts of its faces together."]}}